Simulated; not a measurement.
{"formula": "NiPS", "space_group": "Pbcn", "property": "spin–orbit splittings at the band edges", "method": {"name": "r²SCAN with spin–orbit coupling", "program": "dft", "known_error": "In our tests on 11 semiconductors with no atom heavier than tellurium, r²SCAN's split-off energies were typically 5% under the measured ones (in Carrier and Wei, arXiv:cond-mat/0403409), while its gaps are usually too narrow, and its spin splittings have had only one test against measurement (Sakano et al., arXiv:1205.3005)."}, "notes": ["The bands, and so the gap, were made self-consistent with spin–orbit coupling, with no atom moved.", "The crystal has an inversion, which with time reversal keeps every level twofold, so no band's spins are split.", "Coordinates of k are in the reciprocal axes of the conventional cell."], "caution": "The crystal's structure or ground state is in some doubt; see the notes after the results.", "values": {"r²SCAN_gap_without_the_coupling_eV": 0.69, "r²SCAN_gap_with_the_coupling_eV": 0.68, "valence_top_at": "near k = (0, 0, 0.25)", "conduction_bottom_at": "Γ", "valence_spin_splitting_meV": 0, "valence_spin_splitting_coefficient_α_eV_Å": 0, "conduction_spin_splitting_meV": 0, "conduction_spin_splitting_coefficient_α_eV_Å": 0}, "structure": {"cell": {"a": 12.76, "b": 5.399, "c": 5.436}, "sites": [["Ni", "8d", 0.1179, 0.2499, 0.1482], ["P", "8d", 0.0859, 0.1214, 0.7786], ["S", "8d", 0.1528, 0.375, 0.5215]], "relaxed_in": "r²SCAN+rVV10", "starting_structure": "a guess, made by putting other elements into another crystal's structure, and relaxing or resizing it with learned potentials"}, "ground_state": {"method": "r²SCAN+rVV10", "program": "dft", "energy_above_hull_meV_per_atom": 3, "magnetic_order": "none"}, "notes_on_the_results": {"notes": ["Without the coupling, neither edge is a threefold level that lies clear of the other bands, so no split-off energy is given.", "The remaining notes are on the crystal's structure and ground state.", "At its size, the gap in r²SCAN+rVV10 is typically 20 to 40% too narrow, by our tests, and can be under half the real one."]}, "run_times": {"this_property": ["r²SCAN single point, 2 runs (24 atoms): 16 s (36 k-points) and 33 s (100 k-points) on 4 vCPUs (AMD EPYC).", "r²SCAN single point with band energies, 2 runs (24 atoms, 60 k-points): 8 s (bands at 11 k-points) and 16 s (bands at 95 k-points) on 16 vCPUs (AMD EPYC).", "r²SCAN+SOC single point with band energies (24 atoms, 48 k-points, with a search for the band edges over many further k-points): 24 s on 16 vCPUs (AMD EPYC).", "Together these used 16 vCPU-minutes."]}}